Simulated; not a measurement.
{"formula": "Sc2RhIr", "space_group": "P4/mmm", "property": "Bader charges", "method": {"name": "r²SCAN, with Bader's analysis of the density", "program": "our DFT code", "known_error": "In our tests on over 100 crystals, our DFT code's and VASP's mean charges of an element differed by 0.01 e in the median, and by about 0.3 e at most, in perchlorates, where our DFT code's match a calculation with all the electrons."}, "notes": ["A Bader charge is not an oxidation state: in a salt it's usually smaller, and in an alloy it also counts how the atoms share the space.", "Our own script averages the atoms' charges, and gives any maximum of the density on a bond between two like atoms of a non-metal or metalloid to those atoms.", "Electrons between the atoms, as in an electride, count as an atom's unless the density has a maximum there.", "The values leave out spin–orbit coupling."], "structure": {"cell": {"a": 3.208, "c": 6.432}, "sites": [["Sc", "2g", 0, 0, 0.2494], ["Rh", "1c", 0.5, 0.5, 0], ["Ir", "1d", 0.5, 0.5, 0.5]], "relaxed_in": "r²SCAN", "starting_structure": "a calculated one from the Open Quantum Materials Database"}, "values": {"mean_charges_e": {"Sc": 1.61, "Rh": -1.48, "Ir": -1.73}, "mean_basin_volumes_Å3": {"Sc": 9.7, "Rh": 22.5, "Ir": 24.2}}, "ground_state": {"method": "r²SCAN", "program": "our DFT code", "energy_above_hull_meV_per_atom": 11, "magnetic_order": "none"}, "notes_on_the_results": {"notes": ["The remaining notes are on the crystal's structure and ground state.", "The crystal lies 11 meV per atom above another structure of this formula, one from the Materials Project in space group Fm-3m."]}, "run_times": {"this_property": ["Our DFT code, r²SCAN single point with Bader charges (4 atoms, 3,150 k-points): 13 s on 4 vCPUs (AMD EPYC)."]}}